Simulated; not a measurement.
{"material": "Ga on F-terminated diamond(111)", "family": "contacts to diamond", "design": {"semiconductor": "diamond", "face": "(111)", "contact": "Ga", "termination": "F"}, "name": "Ga on F-terminated diamond(111)", "semiconductor": "diamond", "semiconductor_face": "(111)", "contact": "Ga", "contact_structure": "α-gallium", "contact_space_group": "Cmce", "spin": "none, so any magnetic order is left out", "terminating_element": "F", "segregated_element": null, "method": "Periodic cells of alternating semiconductor and contact, each with two interfaces and its own orientation of the contact, which takes the strain. The learned potential PET-MAD chose each cell's endings and arrangement. Our DFT code then relaxed all but the semiconductor's middle in r²SCAN (PAW, 480 eV). A barrier joins r²SCAN's Fermi level to the bulk's HSE06 band edges through the electrostatic potential in that middle, with spin–orbit coupling in the valence edge. It and the interface energy are means of the cell's two interfaces. The interface energy is against the bulk semiconductor and the strained contact, whose strain energy is the learned potential's, at the chemical potentials given, which are in the middle of any range that is left free, and against the pure element for any added atoms. That with no reservoir has each cell at the potentials that favour it least, of those that the two crystals allow. A relaxation has settled once its forces are under 0.12 eV/Å and the next step promises under 0.03 eV, or once they are under 0.35 eV/Å and two steps have gained under 0.03 eV.", "check_against_measurements": {"summary": "This method failed its comparison with measurements on such contacts. Against published hole barriers of 38 contacts on bare or terminated diamond, it was 0.62 eV off (root mean square), and 0.31 eV too high on average. The difference between two contacts or terminations was 0.66 eV off, which ties with the 0.67 eV of predicting none. Compounds and interface energies are unchecked. That comparison came before terminated faces were made to keep their order, and a rerun of most of those cases was no better. The calculated gap is 5.30 eV, against a measured 5.47 (as quoted by Baumann and Nemanich, Journal of Applied Physics 83, 2072, 1998). So these values are this method's, and aren't known to be a real contact's.", "properties": {}}, "notes": ["the interface energy includes the added atoms' binding, against their own gas or crystal, so it can be negative", "every interface is clean and at 0 K; the search lets the outer 3 to 4 Å of each crystal mix, which for a reactive metal can take up most or all of the contact, as that may be only 11 Å thick", "the search is short and can miss the lowest arrangement, and the barriers have no image lowering or band bending", "the k-mesh is shifted to leave out the zone's centre, so states at a band's very edge aren't sampled; a negative barrier means that the Fermi level lies in the band, and its size is rough", "VASP supplied the band edges' small steps from the k-mesh to the true extrema, and the spin–orbit shift", "each face has one terminating atom for each of its outer atoms, and the search favoured arrangements that keep that layer on it under the contact"], "caution": "Some of these results are doubtful; see the notes after them.", "electron_barrier_eV": 0.78, "hole_barrier_eV": 4.52, "hse06_band_gap_eV": 5.3, "interface_energy_J_per_m2": -5.02, "interface_energy_with_no_reservoir_J_per_m2": -5.02, "values_are": "means over the cells", "cells_without_a_result": 0, "barrier_standard_error_eV": 0.12, "barrier_standard_error_is": "from the 0.23 eV by which such a contact's cells usually scatter", "chemical_potentials_against_the_elements_eV": {"C": 0.0, "Ga": 0.0}, "cells": [{"contact_face": "(100)", "contact_strains_percent": [-0.6, -3.6], "area_angstrom2": 32.9, "formula": "C120F12Ga24", "electron_barrier_eV": 0.87, "hole_barrier_eV": 4.43, "interface_energy_J_per_m2": -5.18, "k_mesh": [6, 4, 1], "largest_force_eV_per_angstrom": 0.141, "relaxation_settled": true, "thickest_mixed_layer_angstrom": 0.0, "contact_atoms": 24, "contact_atoms_over_3.6_angstrom_from_the_semiconductors": 24, "structure_from_the_learned_potential": {"lattice_angstrom": [[0.0, 4.361, 0.0], [-7.553, 0.0, 0.0], [-2.723, 0.075, 38.898]], "species": ["Ga", "Ga", "Ga", "Ga", "Ga", "Ga", "Ga", "Ga", "F", "F", "F", "F", "F", "F", "C", "C", "C", "C", "C", "C", "C", "C", "C", "C", "C", "C", "C", "C", "C", "C", "C", "C", "C", "C", "C", "C", "C", "C", "C", "C", "C", "C", "C", "C", "C", "C", "C", "C", "C", "C", "C", "C", "C", "C", "C", "C", "C", "C", "C", "C", "C", "C", "C", "C", "C", "C", "C", "C", "C", "C", "C", "C", "C", "C", "C", "C", "C", "C", "C", "C", "C", "C", "C", "C", "C", "C", "C", "C", "C", "C", "C", "C", "C", "C", "C", "C", "C", "C", "C", "C", "C", "C", "C", "C", "C", "C", "C", "C", "C", "C", "C", "C", "C", "C", "C", "C", "C", "C", "C", "C", "C", "C", "C", "C", "C", "C", "C", "C", "C", "C", "C", "C", "C", "C", "F", "F", "F", "F", "F", "F", "Ga", "Ga", "Ga", "Ga", "Ga", "Ga", "Ga", "Ga", "Ga", "Ga", "Ga", "Ga", "Ga", "Ga", "Ga", "Ga"], "cartesian_positions_angstrom": [[-5.045, 1.084, -15.036], [-3.571, 3.267, -15.025], [-7.347, 0.167, -14.994], [-1.269, 2.347, -15.005], [-3.666, 0.458, -12.715], [-4.969, 2.637, -12.727], [-1.186, 0.817, -12.691], [0.105, 2.995, -12.685], [-6.287, 0.726, -9.843], [-2.51, 2.916, -9.84], [-5.035, 2.915, -9.843], [-3.766, 0.732, -9.844], [-1.259, 0.74, -9.841], [-7.551, 2.916, -9.842], [-6.295, 0.727, -8.467], [-2.52, 2.913, -8.464], [-3.778, 0.731, -8.461], [-5.038, 2.909, -8.463], [-1.256, 0.731, -8.46], [-7.55, 2.911, -8.46], [-6.292, 3.637, -7.962], [-3.78, 3.638, -7.967], [-2.516, 1.459, -7.967], [-1.258, 3.636, -7.967], [-7.55, 1.457, -7.964], [-5.038, 1.457, -7.966], [-6.294, 3.64, -6.416], [-7.551, 1.457, -6.418], [-1.262, 3.642, -6.42], [-2.521, 1.459, -6.42], [-3.774, 3.637, -6.421], [-5.036, 1.456, -6.42], [-1.259, 2.185, -5.91], [-5.032, 0.004, -5.907], [-3.778, 2.184, -5.907], [-6.292, 2.185, -5.907], [-0.0, 0.004, -5.901], [-2.52, 0.007, -5.901], [-1.255, 2.181, -4.368], [-5.035, -0.001, -4.368], [-3.777, 2.181, -4.367], [-7.55, 4.361, -4.362], [-2.516, 4.362, -4.362], [-6.293, 2.183, -4.368], [-3.777, 0.727, -3.853], [-5.035, 2.907, -3.854], [-1.256, 0.728, -3.851], [-2.516, 2.906, -3.855], [-6.292, 0.73, -3.853], [-7.55, 2.907, -3.852], [-3.777, 0.727, -2.313], [-5.036, 2.907, -2.313], [-1.259, 0.727, -2.313], [-2.518, 2.907, -2.313], [-6.294, 0.727, -2.313], [-7.553, 2.907, -2.313], [-2.518, 1.454, -1.799], [-3.777, 3.634, -1.799], [0.0, 1.454, -1.799], [-1.259, 3.634, -1.799], [-5.036, 1.454, -1.799], [-6.294, 3.634, -1.799], [-2.518, 1.454, -0.257], [-3.777, 3.634, -0.257], [0.0, 1.454, -0.257], [-1.259, 3.634, -0.257], [-5.036, 1.454, -0.257], [-6.294, 3.634, -0.257], [-1.259, 2.18, 0.257], [-2.518, 4.361, 0.257], [-6.294, 2.18, 0.257], [0.0, 4.361, 0.257], [-3.777, 2.18, 0.257], [-5.036, 4.361, 0.257], [-1.259, 2.18, 1.799], [-2.518, 4.361, 1.799], [-6.294, 2.18, 1.799], [0.0, 4.361, 1.799], [-3.777, 2.18, 1.799], [-5.036, 4.361, 1.799], [0.0, 2.907, 2.313], [-1.259, 0.727, 2.313], [-5.036, 2.907, 2.313], [-6.294, 0.727, 2.313], [-2.518, 2.907, 2.313], [-3.777, 0.727, 2.313], [-0.001, 2.912, 3.853], [-1.259, 0.725, 3.854], [-5.035, 2.907, 3.851], [-6.294, 0.73, 3.854], [-2.521, 2.908, 3.852], [-3.778, 0.726, 3.853], [-2.519, 1.454, 4.364], [-3.778, 3.633, 4.368], [-5.034, 1.456, 4.367], [-7.555, 1.458, 4.366], [-6.292, 3.635, 4.364], [-1.262, 3.632, 4.369], [-5.037, 1.454, 5.905], [-2.513, 1.456, 5.902], [-3.777, 3.633, 5.905], [-7.554, 1.457, 5.905], [-1.259, 3.635, 5.907], [-6.294, 3.632, 5.901], [-1.258, 2.184, 6.421], [-2.518, 0.002, 6.415], [-6.294, 2.181, 6.419], [-5.036, -0.001, 6.416], [-3.776, 2.178, 6.418], [0.003, 0.001, 6.412], [-2.515, 4.363, 7.956], [-1.261, 2.179, 7.961], [-5.036, 0.003, 7.958], [-6.294, 2.182, 7.96], [-0.004, 0.0, 7.954], [-3.774, 2.175, 7.959], [-2.521, 2.909, 8.474], [-6.297, 0.726, 8.47], [-1.26, 0.725, 8.476], [-3.775, 0.724, 8.474], [-5.031, 2.908, 8.463], [-7.556, 2.906, 8.466], [-6.295, 0.728, 10.014], [-7.552, 2.908, 10.009], [-1.259, 0.723, 10.02], [-2.519, 2.907, 10.022], [-5.035, 2.908, 10.013], [-3.781, 0.727, 10.024], [-7.554, 1.455, 10.504], [-6.296, 3.637, 10.506], [-1.256, 3.63, 10.518], [-2.516, 1.453, 10.515], [-3.777, 3.634, 10.514], [-5.041, 1.455, 10.52], [-7.552, 1.457, 11.887], [-6.29, 3.634, 11.892], [-2.519, 1.458, 11.898], [-1.259, 3.628, 11.897], [-3.766, 3.632, 11.893], [-5.034, 1.451, 11.896], [-6.465, 3.371, 14.666], [-7.611, 1.19, 14.666], [-2.551, 1.392, 14.83], [-3.972, 3.572, 14.83], [-0.159, 2.546, 17.041], [-6.348, 0.366, 17.04], [-3.974, 1.022, 17.143], [-2.536, 3.204, 17.139], [-0.188, 1.116, 19.331], [-3.985, 2.487, 19.39], [-6.318, 3.299, 19.335], [-2.521, 0.305, 19.392], [-3.949, 0.993, 21.631], [-0.169, 2.588, 21.592], [-2.555, 3.176, 21.636], [-6.336, 0.408, 21.598]]}, "structure_relaxed_in_r2scan": {"lattice_angstrom": [[0.0, 4.361, 0.0], [-7.553, 0.0, 0.0], [-2.748, 0.165, 39.956]], "species": ["Ga", "Ga", "Ga", "Ga", "Ga", "Ga", "Ga", "Ga", "F", "F", "F", "F", "F", "F", "C", "C", "C", "C", "C", "C", "C", "C", "C", "C", "C", "C", "C", "C", "C", "C", "C", "C", "C", "C", "C", "C", "C", "C", "C", "C", "C", "C", "C", "C", "C", "C", "C", "C", "C", "C", "C", "C", "C", "C", "C", "C", "C", "C", "C", "C", "C", "C", "C", "C", "C", "C", "C", "C", "C", "C", "C", "C", "C", "C", "C", "C", "C", "C", "C", "C", "C", "C", "C", "C", "C", "C", "C", "C", "C", "C", "C", "C", "C", "C", "C", "C", "C", "C", "C", "C", "C", "C", "C", "C", "C", "C", "C", "C", "C", "C", "C", "C", "C", "C", "C", "C", "C", "C", "C", "C", "C", "C", "C", "C", "C", "C", "C", "C", "C", "C", "C", "C", "C", "C", "F", "F", "F", "F", "F", "F", "Ga", "Ga", "Ga", "Ga", "Ga", "Ga", "Ga", "Ga", "Ga", "Ga", "Ga", "Ga", "Ga", "Ga", "Ga", "Ga"], "cartesian_positions_angstrom": [[-5.024, 1.095, -15.548], [-3.572, 3.275, -15.549], [-7.347, 0.172, -15.55], [-1.249, 2.352, -15.55], [-3.65, 0.446, -13.207], [-4.944, 2.626, -13.206], [-1.168, 0.815, -13.211], [0.128, 2.996, -13.211], [-6.298, 0.726, -9.832], [-2.513, 2.907, -9.835], [-5.036, 2.904, -9.831], [-3.773, 0.728, -9.83], [-1.26, 0.731, -9.831], [-7.556, 2.907, -9.831], [-6.297, 0.729, -8.472], [-2.515, 2.908, -8.476], [-3.775, 0.728, -8.471], [-5.037, 2.908, -8.471], [-1.258, 0.73, -8.472], [-7.554, 2.909, -8.472], [-6.296, 3.635, -7.969], [-3.775, 3.634, -7.97], [-2.517, 1.455, -7.968], [-1.258, 3.637, -7.969], [-7.554, 1.457, -7.966], [-5.035, 1.454, -7.969], [-6.296, 3.635, -6.423], [-7.553, 1.455, -6.42], [-1.259, 3.635, -6.424], [-2.517, 1.453, -6.422], [-3.777, 3.633, -6.424], [-5.036, 1.453, -6.422], [-1.259, 2.182, -5.909], [-5.036, -0.001, -5.909], [-3.776, 2.179, -5.908], [-6.294, 2.182, -5.909], [-0.001, 0.001, -5.91], [-2.518, -0.001, -5.909], [-1.258, 2.181, -4.368], [-5.037, -0.002, -4.367], [-3.776, 2.177, -4.367], [-7.553, 4.365, -4.369], [-2.518, 4.358, -4.367], [-6.295, 2.183, -4.369], [-3.777, 0.724, -3.853], [-5.034, 2.906, -3.853], [-1.261, 0.728, -3.854], [-2.518, 2.904, -3.853], [-6.294, 0.729, -3.854], [-7.554, 2.911, -3.854], [-3.777, 0.727, -2.313], [-5.036, 2.907, -2.313], [-1.259, 0.727, -2.313], [-2.518, 2.907, -2.313], [-6.294, 0.727, -2.313], [-7.553, 2.907, -2.313], [-2.518, 1.454, -1.799], [-3.777, 3.634, -1.799], [0.0, 1.454, -1.799], [-1.259, 3.634, -1.799], [-5.036, 1.454, -1.799], [-6.294, 3.634, -1.799], [-2.518, 1.454, -0.257], [-3.777, 3.634, -0.257], [0.0, 1.454, -0.257], [-1.259, 3.634, -0.257], [-5.036, 1.454, -0.257], [-6.294, 3.634, -0.257], [-1.259, 2.18, 0.257], [-2.518, 4.361, 0.257], [-6.294, 2.18, 0.257], [0.0, 4.361, 0.257], [-3.777, 2.18, 0.257], [-5.036, 4.361, 0.257], [-1.259, 2.18, 1.799], [-2.518, 4.361, 1.799], [-6.294, 2.18, 1.799], [0.0, 4.361, 1.799], [-3.777, 2.18, 1.799], [-5.036, 4.361, 1.799], [0.0, 2.907, 2.313], [-1.259, 0.727, 2.313], [-5.036, 2.907, 2.313], [-6.294, 0.727, 2.313], [-2.518, 2.907, 2.313], [-3.777, 0.727, 2.313], [0.0, 2.91, 3.852], [-1.259, 0.728, 3.853], [-5.035, 2.907, 3.852], [-6.295, 0.726, 3.853], [-2.516, 2.911, 3.853], [-3.774, 0.725, 3.852], [-2.518, 1.457, 4.366], [-3.777, 3.634, 4.367], [-5.034, 1.453, 4.363], [-7.552, 1.456, 4.367], [-6.293, 3.634, 4.367], [-1.258, 3.636, 4.37], [-5.036, 1.453, 5.904], [-2.519, 1.455, 5.907], [-3.776, 3.634, 5.908], [-7.552, 1.454, 5.908], [-1.26, 3.635, 5.91], [-6.294, 3.637, 5.908], [-1.259, 2.18, 6.42], [-2.518, 0.002, 6.423], [-6.293, 2.182, 6.42], [-5.034, 0.001, 6.421], [-3.778, 2.181, 6.42], [-0.0, 0.001, 6.422], [-2.517, 4.358, 7.962], [-1.261, 2.179, 7.959], [-5.036, 0.002, 7.961], [-6.296, 2.18, 7.96], [-0.001, -0.0, 7.961], [-3.778, 2.182, 7.96], [-2.518, 2.906, 8.475], [-6.296, 0.727, 8.476], [-1.26, 0.726, 8.475], [-3.776, 0.727, 8.473], [-5.037, 2.908, 8.473], [-7.556, 2.906, 8.475], [-6.294, 0.728, 10.022], [-7.551, 2.91, 10.022], [-1.26, 0.731, 10.021], [-2.514, 2.909, 10.022], [-5.036, 2.91, 10.02], [-3.777, 0.731, 10.02], [-7.554, 1.456, 10.52], [-6.294, 3.636, 10.525], [-1.256, 3.639, 10.522], [-2.518, 1.457, 10.528], [-3.776, 3.636, 10.52], [-5.037, 1.457, 10.526], [-7.549, 1.452, 11.88], [-6.289, 3.634, 11.885], [-2.524, 1.458, 11.89], [-1.258, 3.633, 11.881], [-3.776, 3.632, 11.882], [-5.041, 1.449, 11.885], [-6.401, 3.159, 15.165], [-7.697, 0.978, 15.165], [-2.625, 0.607, 15.162], [-3.92, 2.787, 15.162], [-0.222, 2.516, 17.498], [-6.32, 0.335, 17.497], [-3.998, 1.258, 17.495], [-2.544, 3.438, 17.494], [-0.201, 1.169, 19.805], [-3.978, 2.607, 19.802], [-6.338, 3.349, 19.804], [-2.561, 0.427, 19.802], [-3.978, 1.17, 22.091], [-0.2, 2.606, 22.093], [-2.56, 3.35, 22.09], [-6.338, 0.426, 22.093]]}}, {"contact_face": "(001)", "contact_strains_percent": [-0.6, -2.4], "area_angstrom2": 32.9, "formula": "C132F12Ga28", "electron_barrier_eV": 0.62, "hole_barrier_eV": 4.67, "interface_energy_J_per_m2": -5.03, "k_mesh": [6, 4, 1], "largest_force_eV_per_angstrom": 0.156, "relaxation_settled": true, "thickest_mixed_layer_angstrom": 0.0, "contact_atoms": 28, "contact_atoms_over_3.6_angstrom_from_the_semiconductors": 28, "structure_from_the_learned_potential": {"lattice_angstrom": [[0.0, 4.361, 0.0], [-7.553, 0.0, 0.0], [0.148, -1.478, 43.616]], "species": ["Ga", "Ga", "Ga", "Ga", "Ga", "Ga", "Ga", "Ga", "F", "F", "F", "F", "F", "F", "C", "C", "C", "C", "C", "C", "C", "C", "C", "C", "C", "C", "C", "C", "C", "C", "C", "C", "C", "C", "C", "C", "C", "C", "C", "C", "C", "C", "C", "C", "C", "C", "C", "C", "C", "C", "C", "C", "C", "C", "C", "C", "C", "C", "C", "C", "C", "C", "C", "C", "C", "C", "C", "C", "C", "C", "C", "C", "C", "C", "C", "C", "C", "C", "C", "C", "C", "C", "C", "C", "C", "C", "C", "C", "C", "C", "C", "C", "C", "C", "C", "C", "C", "C", "C", "C", "C", "C", "C", "C", "C", "C", "C", "C", "C", "C", "C", "C", "C", "C", "C", "C", "C", "C", "C", "C", "C", "C", "C", "C", "C", "C", "C", "C", "C", "C", "C", "C", "C", "C", "C", "C", "C", "C", "C", "C", "C", "C", "C", "C", "C", "C", "F", "F", "F", "F", "F", "F", "Ga", "Ga", "Ga", "Ga", "Ga", "Ga", "Ga", "Ga", "Ga", "Ga", "Ga", "Ga", "Ga", "Ga", "Ga", "Ga", "Ga", "Ga", "Ga", "Ga"], "cartesian_positions_angstrom": [[-1.491, 0.503, -17.162], [-5.284, 1.713, -17.031], [-7.682, 2.65, -17.122], [-3.849, 3.9, -17.139], [-2.583, 4.146, -14.758], [-1.371, 1.982, -14.71], [-6.426, 2.237, -14.689], [-5.122, 4.378, -14.73], [-7.541, -0.0, -11.889], [-6.276, 2.169, -11.885], [-2.52, 4.366, -11.893], [-3.769, 2.189, -11.888], [-1.256, 2.188, -11.891], [-5.02, 0.005, -11.889], [-0.002, -0.002, -10.51], [-3.779, 2.182, -10.519], [-6.294, 2.18, -10.506], [-2.517, 4.364, -10.51], [-1.263, 2.178, -10.505], [-5.035, 0.0, -10.511], [-2.518, 2.91, -10.018], [-1.257, 0.727, -10.007], [-0.001, 2.906, -10.014], [-3.775, 0.73, -10.015], [-6.292, 0.724, -10.015], [-5.033, 2.905, -10.016], [-2.514, 2.905, -8.476], [-5.029, 2.908, -8.472], [0.002, 2.91, -8.47], [-3.775, 0.728, -8.472], [-6.291, 0.722, -8.472], [-1.255, 0.729, -8.466], [-6.29, 3.63, -7.957], [-1.262, 3.635, -7.957], [-2.52, 1.454, -7.957], [0.005, 1.454, -7.957], [-3.772, 3.636, -7.958], [-5.037, 1.452, -7.955], [-1.264, 3.637, -6.416], [-6.293, 3.638, -6.418], [-2.519, 1.454, -6.417], [-0.004, 1.455, -6.416], [-3.775, 3.63, -6.415], [-5.033, 1.457, -6.414], [-0.001, 4.362, -5.904], [-1.261, 2.184, -5.906], [-3.774, 2.178, -5.904], [-2.519, 4.365, -5.904], [-5.031, 0.003, -5.903], [-6.295, 2.182, -5.908], [-1.262, 2.181, -4.363], [-3.775, 2.182, -4.368], [-6.295, 2.178, -4.365], [-7.556, 0.002, -4.362], [-5.035, 0.002, -4.364], [-2.517, 0.0, -4.364], [-3.776, 0.728, -3.851], [-5.034, 2.907, -3.852], [-1.261, 0.728, -3.849], [-2.52, 2.909, -3.849], [-6.294, 0.724, -3.851], [-7.554, 2.908, -3.853], [-3.777, 0.727, -2.313], [-5.036, 2.907, -2.313], [-1.259, 0.727, -2.313], [-2.518, 2.907, -2.313], [-6.294, 0.727, -2.313], [-7.553, 2.907, -2.313], [-2.518, 1.454, -1.799], [-3.777, 3.634, -1.799], [0.0, 1.454, -1.799], [-1.259, 3.634, -1.799], [-5.036, 1.454, -1.799], [-6.294, 3.634, -1.799], [-2.518, 1.454, -0.257], [-3.777, 3.634, -0.257], [0.0, 1.454, -0.257], [-1.259, 3.634, -0.257], [-5.036, 1.454, -0.257], [-6.294, 3.634, -0.257], [-1.259, 2.18, 0.257], [-2.518, 4.361, 0.257], [-6.294, 2.18, 0.257], [0.0, 4.361, 0.257], [-3.777, 2.18, 0.257], [-5.036, 4.361, 0.257], [-1.259, 2.18, 1.799], [-2.518, 4.361, 1.799], [-6.294, 2.18, 1.799], [0.0, 4.361, 1.799], [-3.777, 2.18, 1.799], [-5.036, 4.361, 1.799], [0.0, 2.907, 2.313], [-1.259, 0.727, 2.313], [-5.036, 2.907, 2.313], [-6.294, 0.727, 2.313], [-2.518, 2.907, 2.313], [-3.777, 0.727, 2.313], [0.0, 2.906, 3.85], [-1.259, 0.724, 3.85], [-5.038, 2.905, 3.853], [-6.295, 0.724, 3.851], [-2.517, 2.907, 3.85], [-3.778, 0.725, 3.851], [-1.257, 3.632, 4.366], [-5.038, 1.452, 4.361], [-6.296, 3.635, 4.363], [-7.552, 1.453, 4.36], [-2.519, 1.45, 4.362], [-3.778, 3.633, 4.366], [-6.295, 3.633, 5.903], [-5.036, 1.452, 5.903], [-0.001, 1.447, 5.899], [-3.779, 3.634, 5.906], [-1.253, 3.634, 5.9], [-2.514, 1.451, 5.9], [0.0, 4.355, 6.414], [-5.037, 4.358, 6.417], [-2.514, 4.354, 6.411], [-6.298, 2.176, 6.411], [-3.773, 2.176, 6.413], [-1.257, 2.179, 6.411], [-2.516, -0.006, 7.954], [-5.035, 4.359, 7.956], [0.003, 4.355, 7.95], [-3.776, 2.175, 7.955], [-6.29, 2.177, 7.956], [-1.26, 2.177, 7.952], [-2.519, 2.901, 8.466], [-1.256, 0.722, 8.466], [-6.294, 0.72, 8.471], [-5.032, 2.908, 8.466], [-3.775, 0.723, 8.47], [-0.001, 2.902, 8.466], [-2.512, 2.905, 10.011], [-1.253, 0.722, 10.01], [-3.775, 0.72, 10.013], [-6.291, 0.726, 10.013], [-5.025, 2.904, 10.01], [0.006, 2.901, 10.008], [0.005, 1.451, 10.504], [-3.768, 3.63, 10.506], [-1.25, 3.629, 10.505], [-2.513, 1.446, 10.514], [-5.032, 1.453, 10.509], [-6.289, 3.63, 10.51], [-7.55, 1.458, 11.881], [-2.518, 1.448, 11.892], [-5.038, 1.453, 11.891], [-3.771, 3.621, 11.882], [-1.254, 3.638, 11.885], [-6.293, 3.63, 11.898], [-0.026, 1.151, 14.717], [-3.806, 3.268, 14.716], [-1.24, 3.331, 14.703], [-5.01, 1.085, 14.776], [-1.228, 1.974, 17.152], [-5.007, 4.071, 17.227], [-6.245, 1.952, 17.08], [-2.476, 4.22, 16.981], [-6.419, 0.496, 19.396], [-2.658, 2.688, 19.248], [-3.873, 0.596, 19.59], [-0.092, 2.755, 19.59], [-5.976, 1.812, 21.715], [-2.178, 4.006, 21.501], [-4.719, 3.907, 22.012], [-1.01, 1.738, 21.981], [-6.305, 0.415, 24.081], [-2.537, 2.76, 23.954], [-3.724, 0.582, 24.389], [0.047, 2.66, 24.278]]}, "structure_relaxed_in_r2scan": {"lattice_angstrom": [[0.0, 4.361, 0.0], [-7.553, 0.0, 0.0], [-0.477, -1.07, 44.255]], "species": ["Ga", "Ga", "Ga", "Ga", "Ga", "Ga", "Ga", "Ga", "F", "F", "F", "F", "F", "F", "C", "C", "C", "C", "C", "C", "C", "C", "C", "C", "C", "C", "C", "C", "C", "C", "C", "C", "C", "C", "C", "C", "C", "C", "C", "C", "C", "C", "C", "C", "C", "C", "C", "C", "C", "C", "C", "C", "C", "C", "C", "C", "C", "C", "C", "C", "C", "C", "C", "C", "C", "C", "C", "C", "C", "C", "C", "C", "C", "C", "C", "C", "C", "C", "C", "C", "C", "C", "C", "C", "C", "C", "C", "C", "C", "C", "C", "C", "C", "C", "C", "C", "C", "C", "C", "C", "C", "C", "C", "C", "C", "C", "C", "C", "C", "C", "C", "C", "C", "C", "C", "C", "C", "C", "C", "C", "C", "C", "C", "C", "C", "C", "C", "C", "C", "C", "C", "C", "C", "C", "C", "C", "C", "C", "C", "C", "C", "C", "C", "C", "C", "C", "F", "F", "F", "F", "F", "F", "Ga", "Ga", "Ga", "Ga", "Ga", "Ga", "Ga", "Ga", "Ga", "Ga", "Ga", "Ga", "Ga", "Ga", "Ga", "Ga", "Ga", "Ga", "Ga", "Ga"], "cartesian_positions_angstrom": [[-1.786, 0.62, -17.926], [-5.576, 2.76, -17.906], [-8.151, 2.717, -17.369], [-4.352, 4.856, -17.387], [-2.473, 3.812, -15.498], [-1.236, 1.548, -15.176], [-6.252, 1.614, -15.489], [-5.011, 3.715, -15.183], [-7.56, -0.0, -11.89], [-6.296, 2.174, -11.883], [-2.514, 4.355, -11.89], [-3.774, 2.174, -11.882], [-1.249, 2.182, -11.892], [-5.03, -0.002, -11.884], [-0.002, -0.001, -10.529], [-3.775, 2.177, -10.522], [-6.294, 2.181, -10.523], [-2.516, 4.36, -10.528], [-1.258, 2.183, -10.529], [-5.037, -0.003, -10.522], [-2.517, 2.907, -10.021], [-1.258, 0.729, -10.024], [0.0, 2.907, -10.022], [-3.777, 0.722, -10.022], [-6.296, 0.726, -10.024], [-5.034, 2.905, -10.02], [-2.519, 2.907, -8.477], [-5.036, 2.905, -8.473], [-0.001, 2.906, -8.476], [-3.777, 0.725, -8.476], [-6.294, 0.726, -8.479], [-1.259, 0.726, -8.478], [-6.295, 3.634, -7.962], [-1.26, 3.633, -7.962], [-2.518, 1.453, -7.964], [0.001, 1.452, -7.963], [-3.776, 3.633, -7.961], [-5.036, 1.451, -7.961], [-1.259, 3.634, -6.42], [-6.294, 3.636, -6.421], [-2.517, 1.451, -6.423], [-0.0, 1.453, -6.422], [-3.777, 3.635, -6.42], [-5.035, 1.454, -6.42], [-0.0, 4.361, -5.907], [-1.259, 2.18, -5.908], [-3.775, 2.18, -5.91], [-2.518, 4.36, -5.906], [-5.035, 0.001, -5.906], [-6.294, 2.181, -5.91], [-1.26, 2.18, -4.367], [-3.775, 2.181, -4.369], [-6.294, 2.18, -4.368], [-7.553, 0.001, -4.366], [-5.035, 0.001, -4.366], [-2.517, 0.001, -4.365], [-3.776, 0.728, -3.853], [-5.034, 2.907, -3.854], [-1.258, 0.727, -3.852], [-2.518, 2.908, -3.853], [-6.294, 0.727, -3.853], [-7.553, 2.907, -3.854], [-3.777, 0.727, -2.313], [-5.036, 2.907, -2.313], [-1.259, 0.727, -2.313], [-2.518, 2.907, -2.313], [-6.294, 0.727, -2.313], [-7.553, 2.907, -2.313], [-2.518, 1.454, -1.799], [-3.777, 3.634, -1.799], [0.0, 1.454, -1.799], [-1.259, 3.634, -1.799], [-5.036, 1.454, -1.799], [-6.294, 3.634, -1.799], [-2.518, 1.454, -0.257], [-3.777, 3.634, -0.257], [0.0, 1.454, -0.257], [-1.259, 3.634, -0.257], [-5.036, 1.454, -0.257], [-6.294, 3.634, -0.257], [-1.259, 2.18, 0.257], [-2.518, 4.361, 0.257], [-6.294, 2.18, 0.257], [0.0, 4.361, 0.257], [-3.777, 2.18, 0.257], [-5.036, 4.361, 0.257], [-1.259, 2.18, 1.799], [-2.518, 4.361, 1.799], [-6.294, 2.18, 1.799], [0.0, 4.361, 1.799], [-3.777, 2.18, 1.799], [-5.036, 4.361, 1.799], [0.0, 2.907, 2.313], [-1.259, 0.727, 2.313], [-5.036, 2.907, 2.313], [-6.294, 0.727, 2.313], [-2.518, 2.907, 2.313], [-3.777, 0.727, 2.313], [0.0, 2.909, 3.853], [-1.258, 0.726, 3.852], [-5.035, 2.909, 3.852], [-6.295, 0.724, 3.853], [-2.518, 2.91, 3.851], [-3.777, 0.727, 3.852], [-1.259, 3.634, 4.368], [-5.036, 1.454, 4.364], [-6.294, 3.632, 4.37], [-7.554, 1.455, 4.364], [-2.517, 1.456, 4.362], [-3.776, 3.635, 4.367], [-6.296, 3.634, 5.91], [-5.038, 1.452, 5.905], [0.0, 1.454, 5.905], [-3.778, 3.633, 5.908], [-1.259, 3.634, 5.908], [-2.518, 1.454, 5.904], [-0.001, 4.362, 6.419], [-5.037, 4.361, 6.421], [-2.519, 4.361, 6.419], [-6.295, 2.18, 6.42], [-3.778, 2.178, 6.419], [-1.259, 2.18, 6.419], [-2.518, 0.002, 7.96], [-5.039, 4.361, 7.962], [-0.001, 4.363, 7.959], [-3.779, 2.181, 7.961], [-6.295, 2.18, 7.961], [-1.259, 2.18, 7.961], [-2.518, 2.908, 8.474], [-1.259, 0.727, 8.476], [-6.297, 0.728, 8.476], [-5.038, 2.908, 8.477], [-3.779, 0.726, 8.475], [0.0, 2.91, 8.472], [-2.521, 2.904, 10.021], [-1.256, 0.725, 10.022], [-3.777, 0.726, 10.021], [-6.295, 0.727, 10.02], [-5.036, 2.906, 10.022], [-0.001, 2.91, 10.019], [0.001, 1.457, 10.522], [-3.778, 3.634, 10.526], [-1.263, 3.633, 10.524], [-2.516, 1.451, 10.526], [-5.036, 1.453, 10.525], [-6.295, 3.635, 10.524], [-7.552, 1.461, 11.884], [-2.517, 1.453, 11.886], [-5.033, 1.459, 11.887], [-3.782, 3.64, 11.888], [-1.261, 3.636, 11.886], [-6.294, 3.63, 11.885], [0.384, 0.636, 15.269], [-3.394, 2.826, 15.268], [-0.761, 2.829, 15.343], [-4.538, 0.658, 15.34], [-0.992, 1.865, 17.889], [-4.766, 4.054, 17.885], [-5.913, 1.999, 17.207], [-2.131, 4.17, 17.208], [-6.757, 0.655, 19.427], [-2.983, 2.836, 19.426], [-4.093, 0.774, 20.211], [-0.315, 2.953, 20.211], [-5.949, 1.86, 21.695], [-2.172, 4.041, 21.689], [-4.815, 3.893, 22.518], [-1.041, 1.711, 22.512], [-6.683, 0.667, 23.986], [-2.898, 2.862, 23.982], [-4.044, 0.832, 24.77], [-0.264, 2.991, 24.769]]}}, {"contact_face": "(021)", "contact_strains_percent": [6.6, -2.4], "area_angstrom2": 27.4, "formula": "C110F10Ga18", "electron_barrier_eV": 0.8, "hole_barrier_eV": 4.5, "interface_energy_J_per_m2": -4.88, "k_mesh": [6, 4, 1], "largest_force_eV_per_angstrom": 0.146, "relaxation_settled": true, "thickest_mixed_layer_angstrom": 0.0, "contact_atoms": 18, "contact_atoms_over_3.6_angstrom_from_the_semiconductors": 18, "structure_from_the_learned_potential": {"lattice_angstrom": [[0.0, 4.361, 0.0], [-6.294, -2.18, 0.0], [-0.937, -0.813, 39.578]], "species": ["Ga", "Ga", "Ga", "Ga", "Ga", "F", "F", "F", "F", "F", "C", "C", "C", "C", "C", "C", "C", "C", "C", "C", "C", "C", "C", "C", "C", "C", "C", "C", "C", "C", "C", "C", "C", "C", "C", "C", "C", "C", "C", "C", "C", "C", "C", "C", "C", "C", "C", "C", "C", "C", "C", "C", "C", "C", "C", "C", "C", "C", "C", "C", "C", "C", "C", "C", "C", "C", "C", "C", "C", "C", "C", "C", "C", "C", "C", "C", "C", "C", "C", "C", "C", "C", "C", "C", "C", "C", "C", "C", "C", "C", "C", "C", "C", "C", "C", "C", "C", "C", "C", "C", "C", "C", "C", "C", "C", "C", "C", "C", "C", "C", "C", "C", "C", "C", "C", "C", "C", "C", "C", "C", "F", "F", "F", "F", "F", "Ga", "Ga", "Ga", "Ga", "Ga", "Ga", "Ga", "Ga", "Ga", "Ga", "Ga", "Ga", "Ga"], "cartesian_positions_angstrom": [[-3.766, 0.412, -16.839], [-0.203, 2.103, -16.22], [-2.456, 0.046, -14.587], [-3.823, 2.261, -14.809], [-0.002, -0.119, -14.641], [-5.036, 0.004, -11.9], [-1.259, 2.173, -11.902], [-6.294, -2.175, -11.888], [-3.77, 2.188, -11.889], [-2.517, 0.002, -11.892], [-5.032, 0.01, -10.521], [-1.257, 2.182, -10.522], [-6.295, -2.177, -10.506], [-2.519, -0.0, -10.508], [-3.781, 2.192, -10.509], [-5.04, -1.442, -10.016], [-0.0, 2.909, -10.019], [-1.262, 0.73, -10.016], [-3.773, 0.737, -10.02], [-2.514, 2.907, -10.018], [0.001, 2.913, -8.473], [-5.032, -1.447, -8.471], [-1.257, 0.731, -8.471], [-3.78, 0.734, -8.475], [-2.518, 2.911, -8.472], [-1.259, 3.638, -7.958], [-2.518, 1.456, -7.961], [-5.036, 1.461, -7.956], [-3.774, -0.718, -7.957], [0.002, 1.46, -7.959], [-1.259, 3.64, -6.416], [-5.035, 1.465, -6.416], [-2.519, 1.46, -6.42], [0.004, 1.46, -6.419], [-3.776, -0.718, -6.417], [-3.775, 2.19, -5.902], [-2.517, 0.008, -5.903], [-5.034, 0.011, -5.906], [-6.295, -2.173, -5.904], [-1.257, 2.185, -5.909], [-5.034, 0.006, -4.366], [-1.257, 2.184, -4.369], [-2.519, 0.003, -4.363], [-6.294, -2.176, -4.364], [-3.776, 2.187, -4.362], [-5.036, -1.447, -3.852], [-2.514, 2.91, -3.851], [-3.776, 0.733, -3.851], [-0.0, 2.912, -3.852], [-1.26, 0.731, -3.852], [-5.036, -1.454, -2.313], [-2.518, 2.907, -2.313], [-3.777, 0.727, -2.313], [0.0, 2.907, -2.313], [-1.259, 0.727, -2.313], [-3.777, -0.727, -1.799], [-1.259, 3.634, -1.799], [-2.518, 1.454, -1.799], [-5.036, 1.454, -1.799], [0.0, 1.454, -1.799], [-3.777, -0.727, -0.257], [-1.259, 3.634, -0.257], [-2.518, 1.454, -0.257], [-5.036, 1.454, -0.257], [0.0, 1.454, -0.257], [-2.518, 0.0, 0.257], [0.0, 4.361, 0.257], [-1.259, 2.18, 0.257], [-3.777, 2.18, 0.257], [-5.036, 0.0, 0.257], [-2.518, 0.0, 1.799], [0.0, 4.361, 1.799], [-1.259, 2.18, 1.799], [-3.777, 2.18, 1.799], [-5.036, 0.0, 1.799], [-1.259, 0.727, 2.313], [-5.036, -1.454, 2.313], [0.0, 2.907, 2.313], [-2.518, 2.907, 2.313], [-3.777, 0.727, 2.313], [-1.268, 0.726, 3.852], [-5.035, -1.456, 3.85], [-0.005, 2.908, 3.852], [-2.522, 2.902, 3.851], [-3.782, 0.723, 3.85], [-5.038, 1.452, 4.362], [-6.298, -0.73, 4.352], [-2.526, 1.451, 4.368], [-1.265, 3.633, 4.364], [-3.778, -0.73, 4.365], [-0.005, 1.448, 5.892], [-5.041, 1.453, 5.902], [-1.265, 3.633, 5.903], [-2.524, 1.451, 5.907], [-3.785, -0.728, 5.904], [-2.524, -0.004, 6.415], [-1.26, 2.178, 6.408], [-0.006, -0.002, 6.413], [-5.046, -0.002, 6.412], [-3.782, 2.18, 6.418], [-2.523, -0.002, 7.958], [-3.779, 2.179, 7.96], [-1.264, 2.178, 7.949], [-5.044, -0.004, 7.952], [-0.005, -0.003, 7.952], [-3.786, 0.722, 8.464], [-5.041, -1.456, 8.464], [-0.006, 2.904, 8.463], [-1.261, 0.725, 8.468], [-2.519, 2.905, 8.472], [-3.777, 0.722, 10.01], [-2.519, 2.911, 10.017], [-1.264, 0.724, 10.013], [-5.043, -1.457, 10.009], [-0.001, 2.902, 10.008], [-1.256, 3.632, 10.505], [-5.036, 1.449, 10.498], [-0.005, 1.45, 10.514], [-3.784, -0.732, 10.509], [-2.521, 1.454, 10.501], [-5.031, 1.446, 11.885], [-1.263, 3.639, 11.887], [-3.777, -0.726, 11.888], [-0.005, 1.446, 11.894], [-2.519, 1.45, 11.885], [-5.026, 1.163, 14.523], [-1.152, 3.917, 14.778], [-2.374, 1.717, 14.712], [-4.323, -0.999, 15.575], [-2.016, -1.467, 17.334], [-5.962, 1.85, 17.23], [-3.459, 0.777, 17.27], [0.02, 1.649, 18.829], [-3.286, -0.725, 19.614], [-4.821, 1.512, 19.699], [-1.847, 1.341, 20.531], [-2.252, -0.948, 22.146], [0.415, 3.953, 22.008]]}, "structure_relaxed_in_r2scan": {"lattice_angstrom": [[0.0, 4.361, 0.0], [-6.294, -2.18, 0.0], [-1.26, -0.964, 41.088]], "species": ["Ga", "Ga", "Ga", "Ga", "Ga", "F", "F", "F", "F", "F", "C", "C", "C", "C", "C", "C", "C", "C", "C", "C", "C", "C", "C", "C", "C", "C", "C", "C", "C", "C", "C", "C", "C", "C", "C", "C", "C", "C", "C", "C", "C", "C", "C", "C", "C", "C", "C", "C", "C", "C", "C", "C", "C", "C", "C", "C", "C", "C", "C", "C", "C", "C", "C", "C", "C", "C", "C", "C", "C", "C", "C", "C", "C", "C", "C", "C", "C", "C", "C", "C", "C", "C", "C", "C", "C", "C", "C", "C", "C", "C", "C", "C", "C", "C", "C", "C", "C", "C", "C", "C", "C", "C", "C", "C", "C", "C", "C", "C", "C", "C", "C", "C", "C", "C", "C", "C", "C", "C", "C", "C", "F", "F", "F", "F", "F", "Ga", "Ga", "Ga", "Ga", "Ga", "Ga", "Ga", "Ga", "Ga", "Ga", "Ga", "Ga", "Ga"], "cartesian_positions_angstrom": [[-3.693, 0.758, -17.69], [0.056, 1.932, -16.908], [-2.727, -0.137, -15.25], [-4.002, 2.092, -15.386], [-0.241, -0.286, -15.45], [-5.034, -0.003, -11.895], [-1.258, 2.186, -11.893], [-6.289, -2.174, -11.893], [-3.777, 2.187, -11.89], [-2.515, 0.009, -11.894], [-5.036, 0.001, -10.534], [-1.26, 2.181, -10.535], [-6.295, -2.178, -10.533], [-2.518, 0.002, -10.534], [-3.776, 2.181, -10.53], [-5.035, -1.453, -10.028], [-0.002, 2.909, -10.03], [-1.26, 0.729, -10.03], [-3.776, 0.727, -10.029], [-2.517, 2.91, -10.03], [0.0, 2.908, -8.482], [-5.035, -1.454, -8.479], [-1.26, 0.726, -8.482], [-3.776, 0.726, -8.482], [-2.518, 2.909, -8.483], [-1.258, 3.634, -7.965], [-2.518, 1.456, -7.968], [-5.034, 1.453, -7.967], [-3.777, -0.726, -7.966], [-0.0, 1.454, -7.967], [-1.258, 3.635, -6.424], [-5.035, 1.454, -6.426], [-2.517, 1.455, -6.426], [-0.001, 1.455, -6.424], [-3.775, -0.725, -6.425], [-3.776, 2.182, -5.91], [-2.516, 0.002, -5.911], [-5.035, 0.0, -5.91], [-6.293, -2.18, -5.911], [-1.259, 2.182, -5.91], [-5.036, -0.001, -4.367], [-1.259, 2.18, -4.369], [-2.518, -0.001, -4.369], [-6.294, -2.182, -4.37], [-3.776, 2.179, -4.368], [-5.035, -1.455, -3.854], [-2.517, 2.907, -3.854], [-3.776, 0.726, -3.854], [-0.0, 2.906, -3.854], [-1.258, 0.727, -3.855], [-5.036, -1.454, -2.313], [-2.518, 2.907, -2.313], [-3.777, 0.727, -2.313], [0.0, 2.907, -2.313], [-1.259, 0.727, -2.313], [-3.777, -0.727, -1.799], [-1.259, 3.634, -1.799], [-2.518, 1.454, -1.799], [-5.036, 1.454, -1.799], [0.0, 1.454, -1.799], [-3.777, -0.727, -0.257], [-1.259, 3.634, -0.257], [-2.518, 1.454, -0.257], [-5.036, 1.454, -0.257], [0.0, 1.454, -0.257], [-2.518, 0.0, 0.257], [0.0, 4.361, 0.257], [-1.259, 2.18, 0.257], [-3.777, 2.18, 0.257], [-5.036, 0.0, 0.257], [-2.518, 0.0, 1.799], [0.0, 4.361, 1.799], [-1.259, 2.18, 1.799], [-3.777, 2.18, 1.799], [-5.036, 0.0, 1.799], [-1.259, 0.727, 2.313], [-5.036, -1.454, 2.313], [0.0, 2.907, 2.313], [-2.518, 2.907, 2.313], [-3.777, 0.727, 2.313], [-1.257, 0.727, 3.854], [-5.036, -1.454, 3.853], [0.0, 2.906, 3.853], [-2.518, 2.908, 3.854], [-3.774, 0.727, 3.854], [-5.034, 1.453, 4.365], [-6.293, -0.727, 4.369], [-2.516, 1.454, 4.369], [-1.258, 3.634, 4.367], [-3.777, -0.727, 4.368], [-0.001, 1.455, 5.911], [-5.036, 1.451, 5.906], [-1.259, 3.632, 5.908], [-2.518, 1.452, 5.909], [-3.777, -0.727, 5.91], [-2.517, -0.001, 6.421], [-1.261, 2.18, 6.425], [0.0, -0.002, 6.422], [-5.035, -0.0, 6.426], [-3.777, 2.179, 6.422], [-2.517, -0.001, 7.962], [-3.78, 2.179, 7.964], [-1.259, 2.18, 7.966], [-5.035, -0.001, 7.966], [0.002, -0.0, 7.964], [-3.775, 0.725, 8.479], [-5.035, -1.454, 8.48], [0.001, 2.907, 8.477], [-1.257, 0.725, 8.479], [-2.52, 2.906, 8.477], [-3.777, 0.726, 10.027], [-2.521, 2.903, 10.024], [-1.263, 0.725, 10.026], [-5.035, -1.454, 10.026], [-0.003, 2.906, 10.024], [-1.262, 3.632, 10.525], [-5.038, 1.451, 10.525], [-0.002, 1.453, 10.53], [-3.776, -0.728, 10.534], [-2.519, 1.452, 10.529], [-5.043, 1.447, 11.887], [-1.261, 3.633, 11.887], [-3.779, -0.723, 11.896], [-0.0, 1.452, 11.893], [-2.518, 1.45, 11.887], [-5.068, 1.409, 15.117], [-1.309, 4.039, 15.217], [-2.467, 1.875, 15.248], [-4.561, -0.771, 16.25], [-1.791, -1.571, 17.958], [-5.927, 1.946, 17.793], [-3.125, 0.712, 17.716], [-0.007, 1.562, 19.647], [-3.18, -0.814, 20.14], [-4.647, 1.364, 20.088], [-1.859, 1.18, 21.411], [-2.554, -1.128, 22.954], [0.459, 4.164, 22.375]]}}, {"contact_face": "(130)", "contact_strains_percent": [-1.9, -3.6], "area_angstrom2": 32.9, "formula": "C120F12Ga20", "electron_barrier_eV": 0.81, "hole_barrier_eV": 4.48, "interface_energy_J_per_m2": -5.0, "k_mesh": [6, 4, 1], "largest_force_eV_per_angstrom": 0.119, "relaxation_settled": true, "thickest_mixed_layer_angstrom": 0.0, "contact_atoms": 20, "contact_atoms_over_3.6_angstrom_from_the_semiconductors": 20, "structure_from_the_learned_potential": {"lattice_angstrom": [[0.0, 4.361, 0.0], [-7.553, 0.0, 0.0], [0.455, 2.106, 36.748]], "species": ["Ga", "Ga", "Ga", "Ga", "Ga", "F", "F", "F", "F", "F", "F", "C", "C", "C", "C", "C", "C", "C", "C", "C", "C", "C", "C", "C", "C", "C", "C", "C", "C", "C", "C", "C", "C", "C", "C", "C", "C", "C", "C", "C", "C", "C", "C", "C", "C", "C", "C", "C", "C", "C", "C", "C", "C", "C", "C", "C", "C", "C", "C", "C", "C", "C", "C", "C", "C", "C", "C", "C", "C", "C", "C", "C", "C", "C", "C", "C", "C", "C", "C", "C", "C", "C", "C", "C", "C", "C", "C", "C", "C", "C", "C", "C", "C", "C", "C", "C", "C", "C", "C", "C", "C", "C", "C", "C", "C", "C", "C", "C", "C", "C", "C", "C", "C", "C", "C", "C", "C", "C", "C", "C", "C", "C", "C", "C", "C", "C", "C", "C", "C", "C", "C", "F", "F", "F", "F", "F", "F", "Ga", "Ga", "Ga", "Ga", "Ga", "Ga", "Ga", "Ga", "Ga", "Ga", "Ga", "Ga", "Ga", "Ga", "Ga"], "cartesian_positions_angstrom": [[-3.685, 2.159, -15.957], [-1.089, 2.419, -15.306], [-5.043, 4.333, -14.841], [-6.278, 2.125, -14.47], [-2.442, 0.168, -14.662], [-3.789, 2.183, -11.891], [-7.571, -0.003, -11.896], [-2.508, 0.013, -11.889], [-1.262, 2.177, -11.897], [-5.037, -0.019, -11.888], [-6.295, 2.177, -11.891], [-7.559, 0.003, -10.519], [-3.774, 2.182, -10.514], [-1.258, 2.185, -10.52], [-2.514, 0.002, -10.51], [-5.033, -0.002, -10.508], [-6.298, 2.18, -10.498], [-1.259, 0.733, -10.02], [-2.515, 2.91, -10.017], [-5.035, 2.905, -10.016], [-7.554, 2.912, -10.016], [-3.773, 0.726, -10.016], [-6.295, 0.722, -10.014], [-1.256, 0.728, -8.476], [-2.518, 2.911, -8.472], [-7.553, 2.911, -8.468], [-6.29, 0.726, -8.463], [-5.034, 2.909, -8.468], [-3.773, 0.729, -8.471], [-2.513, 1.456, -7.959], [-5.029, 1.456, -7.952], [-1.259, 3.637, -7.958], [-7.552, 1.456, -7.956], [-3.776, 3.634, -7.952], [-6.294, 3.632, -7.95], [-5.031, 1.452, -6.412], [-2.516, 1.454, -6.419], [-1.259, 3.632, -6.415], [0.001, 1.452, -6.414], [-6.294, 3.635, -6.409], [-3.777, 3.634, -6.411], [-6.292, 2.179, -5.902], [-5.034, 0.0, -5.9], [-2.519, 0.001, -5.907], [-1.259, 2.179, -5.904], [-3.773, 2.181, -5.902], [-7.554, -0.001, -5.9], [-5.035, -0.0, -4.362], [-6.292, 2.18, -4.361], [-1.255, 2.182, -4.365], [-2.517, 4.364, -4.368], [0.003, 4.363, -4.361], [-3.774, 2.18, -4.365], [-3.775, 0.728, -3.851], [-5.031, 2.906, -3.852], [-1.257, 0.729, -3.851], [-2.515, 2.908, -3.854], [-6.292, 0.726, -3.85], [-7.55, 2.909, -3.852], [-3.777, 0.727, -2.313], [-5.036, 2.907, -2.313], [-1.259, 0.727, -2.313], [-2.518, 2.907, -2.313], [-6.294, 0.727, -2.313], [-7.553, 2.907, -2.313], [-2.518, 1.454, -1.799], [-3.777, 3.634, -1.799], [0.0, 1.454, -1.799], [-1.259, 3.634, -1.799], [-5.036, 1.454, -1.799], [-6.294, 3.634, -1.799], [-2.518, 1.454, -0.257], [-3.777, 3.634, -0.257], [0.0, 1.454, -0.257], [-1.259, 3.634, -0.257], [-5.036, 1.454, -0.257], [-6.294, 3.634, -0.257], [-1.259, 2.18, 0.257], [-2.518, 4.361, 0.257], [-6.294, 2.18, 0.257], [0.0, 4.361, 0.257], [-3.777, 2.18, 0.257], [-5.036, 4.361, 0.257], [-1.259, 2.18, 1.799], [-2.518, 4.361, 1.799], [-6.294, 2.18, 1.799], [0.0, 4.361, 1.799], [-3.777, 2.18, 1.799], [-5.036, 4.361, 1.799], [0.0, 2.907, 2.313], [-1.259, 0.727, 2.313], [-5.036, 2.907, 2.313], [-6.294, 0.727, 2.313], [-2.518, 2.907, 2.313], [-3.777, 0.727, 2.313], [0.0, 2.909, 3.852], [-1.258, 0.725, 3.851], [-5.036, 2.909, 3.852], [-6.293, 0.728, 3.851], [-2.517, 2.907, 3.852], [-3.779, 0.725, 3.852], [-1.259, 3.632, 4.366], [-0.0, 1.455, 4.364], [-5.035, 1.455, 4.369], [-2.518, 1.452, 4.362], [-3.775, 3.632, 4.366], [-6.295, 3.635, 4.368], [0.003, 1.453, 5.903], [-5.033, 1.454, 5.908], [-2.515, 1.453, 5.904], [-6.292, 3.632, 5.907], [-1.257, 3.636, 5.908], [-3.773, 3.633, 5.907], [-5.033, 0.001, 6.416], [-2.516, 4.363, 6.422], [-6.294, 2.179, 6.419], [-3.774, 2.18, 6.42], [-1.256, 2.18, 6.416], [0.003, 4.361, 6.418], [-2.517, 4.362, 7.968], [-6.293, 2.183, 7.964], [-5.034, 0.002, 7.962], [-3.772, 2.179, 7.965], [-1.256, 2.18, 7.962], [-0.001, 4.362, 7.963], [-6.294, 0.727, 8.453], [-5.032, 2.907, 8.452], [-1.258, 0.727, 8.461], [-0.001, 2.908, 8.463], [-3.776, 0.727, 8.466], [-2.514, 2.906, 8.46], [-6.281, 0.722, 9.84], [-5.036, 2.906, 9.832], [-7.544, 2.909, 9.841], [-1.263, 0.725, 9.843], [-3.788, 0.734, 9.844], [-2.506, 2.905, 9.841], [-5.26, 2.722, 12.591], [-6.513, 0.599, 12.499], [-2.766, 3.049, 12.951], [-1.46, 0.794, 12.821], [-4.792, 4.246, 14.63], [-1.074, 2.454, 14.943], [-6.097, 2.023, 15.166], [-2.789, 4.089, 16.077], [-0.104, 0.195, 16.238], [-4.837, 2.681, 17.257], [-2.232, 1.866, 17.381], [-7.02, 4.274, 18.686], [-4.198, 0.436, 18.531], [-0.983, 2.18, 19.523], [-5.878, 2.119, 19.671]]}, "structure_relaxed_in_r2scan": {"lattice_angstrom": [[0.0, 4.361, 0.0], [-7.553, 0.0, 0.0], [0.68, 2.336, 37.783]], "species": ["Ga", "Ga", "Ga", "Ga", "Ga", "F", "F", "F", "F", "F", "F", "C", "C", "C", "C", "C", "C", "C", "C", "C", "C", "C", "C", "C", "C", "C", "C", "C", "C", "C", "C", "C", "C", "C", "C", "C", "C", "C", "C", "C", "C", "C", "C", "C", "C", "C", "C", "C", "C", "C", "C", "C", "C", "C", "C", "C", "C", "C", "C", "C", "C", "C", "C", "C", "C", "C", "C", "C", "C", "C", "C", "C", "C", "C", "C", "C", "C", "C", "C", "C", "C", "C", "C", "C", "C", "C", "C", "C", "C", "C", "C", "C", "C", "C", "C", "C", "C", "C", "C", "C", "C", "C", "C", "C", "C", "C", "C", "C", "C", "C", "C", "C", "C", "C", "C", "C", "C", "C", "C", "C", "C", "C", "C", "C", "C", "C", "C", "C", "C", "C", "C", "F", "F", "F", "F", "F", "F", "Ga", "Ga", "Ga", "Ga", "Ga", "Ga", "Ga", "Ga", "Ga", "Ga", "Ga", "Ga", "Ga", "Ga", "Ga"], "cartesian_positions_angstrom": [[-3.294, 1.678, -17.218], [-1.258, 2.494, -15.402], [-5.044, 4.572, -15.52], [-6.261, 2.357, -15.37], [-2.526, 0.247, -15.194], [-3.776, 2.183, -11.888], [-7.556, -0.002, -11.891], [-2.516, -0.008, -11.886], [-1.257, 2.176, -11.889], [-5.029, 0.001, -11.888], [-6.299, 2.183, -11.889], [-7.552, 0.002, -10.529], [-3.776, 2.181, -10.527], [-1.258, 2.18, -10.527], [-2.517, -0.002, -10.525], [-5.034, -0.001, -10.527], [-6.294, 2.18, -10.527], [-1.259, 0.726, -10.025], [-2.517, 2.905, -10.023], [-5.036, 2.906, -10.024], [-7.553, 2.908, -10.026], [-3.776, 0.726, -10.025], [-6.293, 0.727, -10.024], [-1.258, 0.728, -8.478], [-2.517, 2.906, -8.477], [-7.554, 2.907, -8.48], [-6.293, 0.724, -8.478], [-5.035, 2.907, -8.478], [-3.778, 0.727, -8.479], [-2.519, 1.452, -7.965], [-5.036, 1.453, -7.963], [-1.259, 3.635, -7.965], [-7.551, 1.453, -7.964], [-3.776, 3.634, -7.965], [-6.295, 3.632, -7.964], [-5.035, 1.453, -6.422], [-2.517, 1.455, -6.423], [-1.258, 3.633, -6.423], [0.0, 1.453, -6.422], [-6.294, 3.633, -6.423], [-3.776, 3.634, -6.424], [-6.294, 2.18, -5.908], [-5.035, -0.001, -5.909], [-2.517, 0.001, -5.911], [-1.258, 2.18, -5.908], [-3.777, 2.181, -5.908], [-7.552, -0.001, -5.909], [-5.035, 0.001, -4.367], [-6.293, 2.18, -4.367], [-1.259, 2.181, -4.367], [-2.516, 4.361, -4.369], [-0.0, 4.359, -4.368], [-3.776, 2.179, -4.367], [-3.775, 0.726, -3.853], [-5.034, 2.908, -3.854], [-1.258, 0.727, -3.853], [-2.518, 2.908, -3.853], [-6.295, 0.726, -3.854], [-7.552, 2.906, -3.853], [-3.777, 0.727, -2.313], [-5.036, 2.907, -2.313], [-1.259, 0.727, -2.313], [-2.518, 2.907, -2.313], [-6.294, 0.727, -2.313], [-7.553, 2.907, -2.313], [-2.518, 1.454, -1.799], [-3.777, 3.634, -1.799], [0.0, 1.454, -1.799], [-1.259, 3.634, -1.799], [-5.036, 1.454, -1.799], [-6.294, 3.634, -1.799], [-2.518, 1.454, -0.257], [-3.777, 3.634, -0.257], [0.0, 1.454, -0.257], [-1.259, 3.634, -0.257], [-5.036, 1.454, -0.257], [-6.294, 3.634, -0.257], [-1.259, 2.18, 0.257], [-2.518, 4.361, 0.257], [-6.294, 2.18, 0.257], [0.0, 4.361, 0.257], [-3.777, 2.18, 0.257], [-5.036, 4.361, 0.257], [-1.259, 2.18, 1.799], [-2.518, 4.361, 1.799], [-6.294, 2.18, 1.799], [0.0, 4.361, 1.799], [-3.777, 2.18, 1.799], [-5.036, 4.361, 1.799], [0.0, 2.907, 2.313], [-1.259, 0.727, 2.313], [-5.036, 2.907, 2.313], [-6.294, 0.727, 2.313], [-2.518, 2.907, 2.313], [-3.777, 0.727, 2.313], [-0.002, 2.906, 3.852], [-1.261, 0.725, 3.853], [-5.038, 2.907, 3.852], [-6.296, 0.725, 3.853], [-2.519, 2.907, 3.852], [-3.779, 0.726, 3.853], [-1.26, 3.633, 4.368], [-0.002, 1.452, 4.367], [-5.037, 1.454, 4.368], [-2.52, 1.454, 4.366], [-3.778, 3.633, 4.366], [-6.297, 3.632, 4.367], [-0.002, 1.452, 5.908], [-5.037, 1.453, 5.908], [-2.518, 1.453, 5.907], [-6.295, 3.633, 5.907], [-1.261, 3.632, 5.908], [-3.777, 3.634, 5.907], [-5.036, -0.001, 6.422], [-2.519, 4.361, 6.422], [-6.296, 2.18, 6.422], [-3.777, 2.18, 6.422], [-1.26, 2.179, 6.424], [-0.002, 4.359, 6.421], [-2.518, 4.359, 7.968], [-6.295, 2.181, 7.968], [-5.036, 0.001, 7.967], [-3.776, 2.181, 7.969], [-1.259, 2.179, 7.97], [-0.002, 4.36, 7.967], [-6.296, 0.726, 8.466], [-5.035, 2.908, 8.468], [-1.26, 0.725, 8.47], [-0.001, 2.907, 8.472], [-3.777, 0.726, 8.471], [-2.517, 2.907, 8.473], [-6.291, 0.728, 9.829], [-5.04, 2.908, 9.831], [-7.551, 2.905, 9.834], [-1.256, 0.729, 9.832], [-3.774, 0.727, 9.832], [-2.516, 2.905, 9.836], [-5.388, 2.719, 12.949], [-6.613, 0.594, 13.008], [-2.903, 2.951, 13.447], [-1.568, 0.682, 13.301], [-4.96, 4.125, 15.083], [-1.078, 2.512, 15.27], [-6.192, 1.915, 15.633], [-2.855, 4.082, 16.393], [-0.268, 0.22, 16.805], [-4.938, 2.785, 17.72], [-2.357, 1.912, 17.718], [-6.984, 4.066, 19.124], [-4.326, 0.555, 18.981], [-1.109, 1.846, 19.91], [-6.064, 1.979, 20.321]]}}], "notes_on_the_results": {"notes": ["in cell 3 the thin contact has sheared, changed its structure or lost its order, as most atoms in its middle have left its crystal's sites, and the interface energy includes what that gained"]}, "run_times": ["structure search with the learned potential PET-MAD, 6 runs (126 to 172 atoms): 647 to 1,208 s each on 16 vCPUs (AMD EPYC, Intel Xeon).", "r²SCAN relaxation in our DFT code, 4 runs (138 to 172 atoms): 257 to 497 s each on 16 vCPUs (AMD EPYC, Intel Xeon).", "r²SCAN single point in our DFT code, 4 runs (138 to 172 atoms): 183 to 527 s each on 16 vCPUs (AMD EPYC, Intel Xeon)."]}